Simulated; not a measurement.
{"material": "amorphous SiO₂/largely crystalline HfO₂ with an oxide layer of 75% V and 25% Y", "family": "dipole layers between amorphous silica and largely crystalline hafnia", "design": {"dopant": "V", "codopant": "Y", "share": 25}, "added_cations_1e14_per_cm2": {"V": 5.44, "Y": 1.81}, "method": "Learned potentials made this structure. NEP89 quenched the two films, and PET-MAD relaxed them, and then, with every mass set to 25 u, melted the middle of the stack at 5000 K, held it at 3200 K for 4.5 ps, cooled it to 1400 K in 9 ps and then to 100 K, and relaxed it. r²SCAN at 500 eV (PAW, Γ point, dipole correction) then relaxed it for up to 12 steps, towards 0.12 eV/Å. Atoms tagged 0 stayed where the potentials put them, and those tagged 2 moved as one body. The undoped stacks' and crystalline oxides' values were calculated beforehand in the DFT code, with the same PAW files. A threshold shift is the vacuum step of a blank, which is the same stack with a layer of HfO₂, less this stack's.", "check_against_measurements": "This method missed its check: for six elements, differences between mean shifts were 0.32 V off, where 0.25 was allowed and predicting no change gives 0.44. That supports a large change's direction, and not its size. The other quantities are unchecked. No measured shift was compared for V. Measured with Y alone, in other stacks: −0.14 V for 0.1 nm of its oxide, and −0.22 V for 0.7 nm (Zheng et al., IEEE Transactions on Electron Devices, 2022).", "limits": "There is no silicon channel, gate metal or fixed charge, and the layer was put at the interface by hand. The potentials have no explicit long-range electrostatics. PET-MAD's energies favour large dipoles more than r²SCAN's do, so it probably exaggerates differences between layers. The slab's free faces can set its gap. The melt's height is fixed by an assumed volume for each oxide, which the added thickness mostly repeats.", "note": "This is one small glass. Its step scatters from glass to glass by 0.6 to 1.2 V, depending on the layer, so only the mean of many is a prediction. A state's shares are as the DFT code divides it among the atoms, and another division would give other shares.", "zero_of_the_shifts": "The blank only adds HfO₂ to HfO₂, which should shift nothing, yet its vacuum step lies 0.26 ± 0.05 V from that of the stack with no layer, for an unknown cause. So the zero of these shifts is unsure by about that much, and those from the blank were mostly more negative than the measured ones.", "threshold_shift_of_all_cells_V": {"mean": -0.318, "standard_error": 0.074, "cells": 126, "mean_from_the_stack_with_no_layer": -0.05}, "r2SCAN": {"vacuum_step_hafnia_less_silica_eV": -0.639, "slab_gap_eV": 1.957, "highest_filled_state_shares": {"Si": 0.0, "O": 0.94, "Hf": 0.06, "V": 0.0, "Y": 0.0}, "lowest_empty_state_shares": {"Si": 0.0, "O": 0.26, "Hf": 0.02, "V": 0.72, "Y": 0.01}, "threshold_shift_V": -0.977, "largest_force_left_eV_per_angstrom": 1.355, "dopants": {"V": {"effective_coordination_number": 3.57, "oxygen_bond_angstrom": 1.704, "share_of_its_oxygens_on_Si": 0.05, "share_of_its_oxygens_on_Hf": 0.48}, "Y": {"effective_coordination_number": 4.26, "oxygen_bond_angstrom": 2.222, "share_of_its_oxygens_on_Si": 0.25, "share_of_its_oxygens_on_Hf": 0.25}}, "Si_O_Si_bridges": 46, "oxygens_on_one_Si": 4, "O_O_bonds": 0}, "structure_from_the_learned_potentials": {"cell_angstrom": [10.5, 10.5, 30.0], "elements": "Si O Si O O O O O O Si O O O O Si Si O Si O Si O O O O Si O Si Si O O Si O O Si Si Si O O O Si O Si O O O Si Si Si Si O O O O O O O O O O O Si Si O O Si O O Si O O O O Hf O O O O O O O O O O O Hf Hf Hf O Hf O O O O O Hf Hf O O Hf O Hf O O O Hf O O O O Hf Hf O O Hf O O O O Hf Hf O O Hf Hf O O Hf O O Hf O O O Hf Hf O O O Hf O Hf O Hf O V O O Y V V V O O O O O V O O O Y O V O O O O O O O", "tags": "11101010110010101110000110000110000010011010110111100110111000100001110011112122211211121222111221212222121122212221211121121112211112211221222211111111111111111111111111", "positions_angstrom": [[4.941, 10.205, 13.03], [10.421, 0.96, 10.511], [2.584, 8.95, 11.736], [9.895, 1.526, 6.322], [6.01, 3.17, 12.518], [2.95, 8.216, 5.6], [3.799, 9.041, 12.81], [3.954, 6.67, 9.025], [8.599, 2.694, 12.588], [1.043, 1.181, 11.723], [7.539, 0.433, 5.554], [5.524, 9.154, 5.525], [1.644, 7.61, 11.835], [8.316, 4.594, 7.966], [6.847, 8.95, 10.999], [4.426, 3.384, 8.848], [3.383, 3.444, 12.842], [7.234, 4.532, 9.145], [1.919, 2.166, 10.727], [0.412, 2.685, 6.865], [1.203, 8.597, 7.512], [1.874, 0.763, 8.49], [1.94, 2.366, 6.449], [7.48, 5.957, 9.897], [8.259, 6.293, 11.286], [10.326, 4.081, 6.3], [7.068, 9.426, 5.995], [8.041, 10.284, 8.595], [0.317, 2.795, 8.494], [5.699, 8.318, 10.055], [9.73, 2.578, 13.719], [9.375, 7.399, 7.546], [2.1, 6.208, 7.094], [9.219, 7.242, 5.928], [4.06, 9.236, 6.255], [2.875, 1.327, 7.3], [0.627, 2.009, 13.053], [3.12, 4.274, 8.52], [8.546, 5.795, 5.603], [7.436, 3.601, 11.943], [6.271, 9.738, 12.254], [1.636, 7.568, 6.322], [7.831, 7.81, 11.601], [5.764, 4.244, 8.495], [7.534, 3.449, 10.326], [4.518, 2.688, 12.021], [8.265, 1.59, 6.431], [4.294, 8.236, 9.273], [0.672, 6.944, 10.706], [4.534, 2.963, 10.408], [7.666, 10.039, 10.12], [0.289, 7.352, 5.395], [3.415, 0.221, 6.256], [9.893, 6.155, 11.328], [3.179, 8.951, 10.218], [9.588, 9.929, 8.259], [7.756, 5.17, 12.374], [4.418, 1.085, 12.371], [2.463, 3.604, 18.844], [7.849, 1.303, 8.009], [10.303, 8.498, 8.309], [2.657, 5.803, 8.569], [1.497, 5.981, 9.7], [7.112, 9.356, 7.627], [8.732, 4.411, 6.422], [4.313, 8.902, 7.806], [8.168, 8.371, 5.394], [0.967, 1.693, 9.46], [1.7, 10.267, 12.038], [0.02, 8.15, 9.852], [4.19, 2.051, 7.946], [7.878, 3.098, 5.929], [4.205, 9.967, 19.227], [1.567, 5.541, 16.184], [0.795, 3.267, 20.729], [5.66, 6.177, 18.692], [0.703, 4.278, 24.605], [4.097, 0.716, 20.909], [4.204, 4.278, 24.605], [0.704, 9.527, 24.606], [9.456, 1.869, 22.596], [0.606, 2.472, 17.107], [0.319, 9.906, 14.431], [7.704, 9.526, 24.605], [9.489, 2.334, 20.551], [4.118, 4.776, 19.3], [5.818, 7.264, 20.516], [4.206, 9.526, 24.605], [2.219, 7.526, 20.482], [5.955, 9.844, 22.786], [5.953, 1.871, 22.596], [9.456, 9.843, 22.785], [8.322, 3.478, 16.927], [0.937, 5.89, 20.972], [0.878, 4.87, 19.335], [2.454, 8.376, 24.176], [4.201, 7.086, 24.543], [5.274, 1.792, 16.305], [9.455, 3.127, 24.178], [7.731, 0.654, 20.901], [4.205, 5.711, 23.075], [7.707, 4.277, 24.606], [7.707, 7.085, 24.546], [4.206, 1.837, 24.552], [0.494, 9.899, 19.26], [2.454, 4.596, 22.787], [4.324, 5.884, 20.953], [6.573, 8.115, 16.58], [9.455, 4.591, 22.783], [5.955, 3.126, 24.179], [9.455, 8.376, 24.177], [9.355, 1.098, 18.911], [0.705, 7.085, 24.55], [4.206, 0.464, 23.08], [2.449, 7.122, 22.592], [5.848, 3.658, 18.96], [0.705, 1.836, 24.551], [2.328, 9.114, 18.944], [7.567, 10.321, 19.055], [9.125, 1.715, 16.845], [2.456, 1.874, 22.598], [0.012, 6.556, 18.375], [7.557, 4.699, 19.22], [2.455, 3.128, 24.18], [2.045, 8.324, 15.761], [0.746, 0.759, 20.776], [2.461, 2.13, 20.457], [5.956, 4.594, 22.787], [5.956, 7.12, 22.594], [5.861, 2.204, 20.521], [7.431, 5.972, 20.753], [4.122, 3.287, 20.754], [4.091, 8.429, 20.607], [7.706, 0.461, 23.078], [0.704, 5.713, 23.076], [0.524, 8.529, 20.596], [5.834, 0.908, 19.033], [7.705, 1.835, 24.548], [0.706, 0.464, 23.079], [4.208, 6.66, 16.546], [7.707, 5.711, 23.076], [9.458, 7.119, 22.594], [5.955, 8.376, 24.176], [2.456, 9.848, 22.788], [2.251, 2.059, 17.057], [2.735, 1.127, 18.621], [0.18, 10.214, 17.102], [2.045, 4.068, 14.304], [1.193, 9.864, 15.738], [9.262, 7.378, 17.677], [2.662, 6.68, 15.678], [3.002, 3.254, 16.19], [10.18, 4.033, 14.316], [9.526, 7.29, 16.036], [9.487, 4.062, 19.243], [9.238, 1.623, 14.895], [5.734, 0.288, 16.252], [2.291, 0.802, 15.827], [7.503, 0.396, 17.008], [8.009, 6.142, 17.752], [8.667, 5.154, 15.625], [2.579, 6.147, 19.005], [5.958, 6.657, 16.824], [7.646, 3.208, 20.694], [6.251, 8.887, 19.438], [4.654, 9.894, 17.234], [2.938, 6.114, 14.145], [9.077, 8.89, 18.647], [5.395, 10.278, 14.58], [6.558, 5.627, 15.621]]}, "structure_after_r2SCAN": {"cell_angstrom": [10.5, 10.5, 30.0], "elements": "Si O Si O O O O O O Si O O O O Si Si O Si O Si O O O O Si O Si Si O O Si O O Si Si Si O O O Si O Si O O O Si Si Si Si O O O O O O O O O O O Si Si O O Si O O Si O O O O Hf O O O O O O O O O O O Hf Hf Hf O Hf O O O O O Hf Hf O O Hf O Hf O O O Hf O O O O Hf Hf O O Hf O O O O Hf Hf O O Hf Hf O O Hf O O Hf O O O Hf Hf O O O Hf O Hf O Hf O V O O Y V V V O O O O O V O O O Y O V O O O O O O O", "tags": "11101010110010101110000110000110000010011010110111100110111000100001110011112122211211121222111221212222121122212221211121121112211112211221222211111111111111111111111111", "positions_angstrom": [[4.854, 10.217, 12.97], [10.367, 0.913, 10.448], [2.527, 8.91, 11.699], [9.895, 1.526, 6.322], [5.902, 3.208, 12.498], [2.95, 8.216, 5.6], [3.757, 9.021, 12.738], [3.954, 6.67, 9.025], [8.424, 2.532, 12.549], [0.955, 1.103, 11.684], [7.539, 0.433, 5.554], [5.524, 9.154, 5.525], [1.626, 7.548, 11.816], [8.316, 4.594, 7.966], [6.817, 8.947, 11.016], [4.426, 3.384, 8.848], [3.26, 3.459, 12.816], [7.229, 4.524, 9.14], [1.869, 2.107, 10.744], [0.412, 2.685, 6.865], [1.203, 8.597, 7.512], [1.874, 0.763, 8.49], [1.94, 2.366, 6.449], [7.458, 5.938, 9.913], [8.216, 6.264, 11.309], [10.326, 4.081, 6.3], [7.068, 9.426, 5.995], [8.041, 10.284, 8.595], [0.317, 2.795, 8.494], [5.664, 8.332, 10.07], [9.555, 2.382, 13.679], [9.375, 7.399, 7.546], [2.1, 6.208, 7.094], [9.219, 7.242, 5.928], [4.06, 9.236, 6.255], [2.875, 1.327, 7.3], [0.494, 1.916, 13.002], [3.12, 4.274, 8.52], [8.546, 5.795, 5.603], [7.352, 3.548, 11.923], [6.221, 9.789, 12.23], [1.636, 7.568, 6.322], [7.748, 7.768, 11.654], [5.764, 4.244, 8.495], [7.494, 3.428, 10.31], [4.409, 2.708, 12.013], [8.265, 1.59, 6.431], [4.273, 8.238, 9.27], [0.639, 6.914, 10.686], [4.47, 2.976, 10.404], [7.68, 9.988, 10.119], [0.289, 7.352, 5.395], [3.415, 0.221, 6.256], [9.852, 6.139, 11.315], [3.116, 8.933, 10.177], [9.588, 9.929, 8.259], [7.742, 5.104, 12.388], [4.321, 1.1, 12.324], [1.924, 3.708, 18.723], [7.849, 1.303, 8.009], [10.303, 8.498, 8.309], [2.657, 5.803, 8.569], [1.47, 5.958, 9.68], [7.112, 9.356, 7.627], [8.732, 4.411, 6.422], [4.313, 8.902, 7.806], [8.168, 8.371, 5.394], [0.942, 1.672, 9.451], [1.599, 10.189, 12.013], [0.007, 8.14, 9.852], [4.19, 2.051, 7.946], [7.878, 3.098, 5.929], [3.719, 10.069, 19.21], [0.873, 5.26, 16.454], [0.242, 3.32, 20.622], [5.319, 6.259, 18.778], [0.166, 4.378, 24.542], [3.614, 0.839, 20.871], [3.668, 4.378, 24.542], [0.167, 9.627, 24.543], [8.919, 1.968, 22.533], [0.214, 2.255, 17.105], [0.433, 9.42, 14.502], [7.168, 9.626, 24.542], [8.947, 2.361, 20.463], [3.591, 4.949, 19.056], [5.257, 7.364, 20.502], [3.669, 9.626, 24.542], [1.7, 7.588, 20.42], [5.418, 9.944, 22.723], [5.416, 1.97, 22.533], [8.919, 9.943, 22.722], [8.067, 3.249, 16.541], [0.44, 5.925, 20.881], [0.319, 4.916, 19.239], [1.917, 8.476, 24.113], [3.664, 7.186, 24.48], [4.873, 1.866, 16.208], [8.919, 3.227, 24.115], [7.292, 0.722, 20.839], [3.668, 5.811, 23.012], [7.17, 4.377, 24.543], [7.17, 7.185, 24.483], [3.669, 1.936, 24.489], [-0.091, 9.905, 19.242], [1.918, 4.695, 22.724], [3.715, 6.013, 20.819], [5.682, 7.774, 16.372], [8.919, 4.691, 22.72], [5.418, 3.226, 24.116], [8.919, 8.475, 24.114], [8.857, 1.088, 18.808], [0.168, 7.185, 24.487], [3.669, 0.564, 23.017], [1.912, 7.222, 22.529], [5.376, 3.777, 18.901], [0.169, 1.936, 24.488], [1.793, 9.271, 18.945], [7.032, 10.401, 19.022], [8.778, 1.492, 16.685], [1.92, 1.974, 22.534], [-0.662, 6.58, 18.335], [7.034, 4.836, 19.349], [1.918, 3.228, 24.117], [1.825, 7.973, 16.379], [0.215, 0.812, 20.702], [1.961, 2.259, 20.402], [5.419, 4.694, 22.724], [5.419, 7.219, 22.531], [5.296, 2.348, 20.454], [6.95, 6.123, 20.819], [3.585, 3.432, 20.603], [3.551, 8.544, 20.574], [7.169, 0.561, 23.015], [0.168, 5.813, 23.013], [-0.052, 8.517, 20.52], [5.36, 1.035, 18.978], [7.168, 1.935, 24.485], [0.17, 0.564, 23.016], [3.727, 5.606, 17.056], [7.17, 5.81, 23.013], [8.921, 7.219, 22.531], [5.418, 8.476, 24.112], [1.919, 9.947, 22.725], [1.861, 1.967, 17.035], [2.433, 1.253, 18.62], [-0.289, 10.011, 17.041], [1.781, 3.96, 14.217], [0.997, 9.527, 15.972], [8.624, 7.371, 17.569], [2.183, 6.252, 16.249], [2.554, 3.111, 16.049], [9.94, 3.852, 14.273], [8.945, 7.283, 15.944], [8.918, 4.09, 19.124], [9.144, 1.293, 14.76], [5.31, 0.348, 16.208], [1.967, 0.554, 16.006], [7.038, 0.338, 16.924], [7.422, 6.016, 17.582], [8.359, 5.021, 15.483], [1.966, 6.3, 18.858], [5.539, 6.242, 16.79], [7.121, 3.287, 20.705], [5.718, 8.997, 19.447], [4.252, 9.941, 17.211], [2.533, 5.985, 14.645], [8.425, 8.864, 18.536], [5.203, 10.294, 14.535], [6.157, 5.352, 15.495]]}, "run_times": ["melt and quench of 2 cells with the learned potential PET-MAD, 64 runs (170 atoms): 2,615 to 6,395 s each on 4 vCPUs (AMD EPYC, Intel Xeon).", "r²SCAN relaxation, 128 runs (170 atoms): 99 to 728 s each on 16 vCPUs (AMD EPYC, Intel Xeon).", "HSE06 single point, 4 runs (170 atoms): 606 to 1,028 s each on 16 vCPUs (AMD EPYC, Intel Xeon)."]}